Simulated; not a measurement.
{"material": "amorphous In₈₀Ga₂₀ oxide", "nominal_atomic_percent": {"Ga": 8.0, "In": 32.0, "O": 60.0}, "how_its_cells_were_made": "The learned potential PET-MAD-S 1.6 cooled 6 melts of about 100 atoms (starting temperature 3200 to 4000 K) at 71 to 680 K/ps, with its pressure corrected to DFT's, to 45% of their starting temperature, and then to 300 K in a few ps. VASP, in r²SCAN+rVV10 without spin, then relaxed each glass's atoms and volume at 0 K. Springs kept the hot anions from pairing. So fast a quench leaves more disorder than a real glass has, and the composition may really crystallise or unmix.", "cell": "Number 6 of 6. One cell's values scatter about the glass's.", "atoms_in_the_cell": {"Ga": 8, "In": 32, "O": 60}, "structure": {"method": "A learned potential's quench, last relaxed in r²SCAN+rVV10 by our DFT code.", "cubic_cell_side_angstrom": 10.87, "positions_angstrom": {"Ga": [[6.79, 6.24, 5.21], [5.31, 1.29, 3.9], [4.38, 4.59, 3.79], [1.31, 6.44, 8.8], [1.45, 7.79, 3.99], [4.58, 7.26, 2.28], [5.24, 5.81, 10.68], [7.25, 6.27, 8.69]], "In": [[9.46, 3.55, 8.3], [1.12, 1.23, 7.99], [9.33, 3.16, 5.06], [6.11, 3.49, 6.22], [2.39, 0.29, 2.55], [10.77, 0.25, 4.91], [10.48, 9.1, 1.88], [7.09, 4.27, 2.33], [4.05, 2.81, 0.8], [6.97, 9.64, 9.3], [1.98, 6.23, 1.26], [9.71, 0.64, 10.25], [4.64, 7.93, 8.4], [4.42, 9.22, 5.17], [3.67, 4.22, 8.2], [7.72, 9.23, 4.65], [8.42, 0.69, 7.17], [7.51, 8.09, 1.29], [6.89, 2.85, 10.21], [2.86, 1.76, 5.5], [5.19, 10.48, 0.92], [10.23, 8.57, 9.29], [1.49, 3.41, 2.85], [1.31, 4.8, 5.87], [8.25, 0.67, 2.31], [9.55, 6.62, 6.65], [9.76, 5.96, 3.49], [2.65, 9.87, 10.02], [9.67, 5.89, 10.76], [1.16, 3.44, 10.58], [1.95, 8.97, 7.05], [4.82, 0.94, 8.25]], "O": [[3.01, 9.83, 1.14], [7.48, 5.62, 6.89], [0.38, 6.62, 5.07], [8.04, 4.67, 4.2], [10.13, 0.22, 1.3], [10.3, 1.68, 6.72], [6.73, 6.92, 10.59], [0.65, 10.25, 9.41], [5.09, 5.83, 8.81], [0.02, 4.18, 4.06], [7.93, 2.68, 6.53], [2.82, 3.89, 4.67], [1.54, 0.01, 6.3], [8.05, 4.6, 9.57], [9.41, 8.16, 0.31], [0.33, 7.22, 2.49], [5.63, 5.88, 2.96], [1.97, 2.07, 1.2], [3.3, 4.37, 2.17], [9.07, 6.87, 8.76], [8.58, 9.23, 2.77], [2.62, 8.04, 8.87], [8.52, 5.9, 1.71], [2.9, 7.09, 2.98], [6.06, 8.04, 5.03], [2.92, 0.82, 8.97], [0.12, 4.88, 9.3], [3.77, 0.05, 4.25], [4.86, 9.58, 9.85], [3.92, 6.79, 0.57], [6.54, 0.03, 7.67], [2.66, 8.14, 5.34], [3.08, 4.06, 10.18], [2.18, 2.92, 7.13], [0.02, 2.19, 9.48], [9.41, 1.45, 3.89], [8.95, 10.14, 8.83], [10.18, 4.57, 6.63], [8.51, 7.18, 4.88], [5.28, 1.47, 10.42], [5.2, 5.2, 5.47], [0.34, 7.69, 7.62], [1.44, 1.56, 3.95], [5.64, 8.71, 2.13], [0.82, 7.06, 10.5], [0.51, 4.68, 1.27], [4.49, 1.21, 2.15], [9.17, 10.05, 5.86], [8.36, 1.85, 9.13], [0.89, 9.66, 3.52], [7.28, 10.24, 0.47], [5.73, 4.2, 0.56], [5.39, 3.06, 8.19], [5.67, 3.15, 3.65], [4.06, 9.61, 7.17], [6.67, 7.99, 8.07], [6.75, 0.17, 3.79], [4.92, 1.75, 5.82], [2.36, 5.68, 7.5], [7.8, 2.49, 1.32]]}}, "density": {"method": "The volume that VASP's r²SCAN+rVV10 gave after the learned potential's quench.", "known_error": "It was 4% from the measured density (root mean square) in 45 oxide glasses and dense films.", "g_per_cm3": 6.71}, "thermal_conductivity": {"method": "Calculated by the harmonic theory of Allen and Feldman, in r²SCAN+rVV10 without spin, by our plane-wave PAW DFT code. That relaxed the cell's atoms again at its volume, to 0.003 eV/Å, and found its force constants by perturbation theory, at 500 eV and Γ. They were interpolated to 4×4×4 wavevectors, with the long-ranged forces of the Born charges. A mode's diffusivity sums its couplings to the others by the heat flux, and we gave that sum's delta function a Gaussian's standard deviation of 1 meV, which is four spacings of the lower half of the modes. The modes have Bose–Einstein statistics, and the structure is frozen at every temperature. Anharmonicity, the long free paths of sound waves, any electrons' heat and a film's interfaces are left out.", "known_error": "It usually reads low, and it failed its check on films. For about 55 bulk oxide glasses at room temperature, it gave a median 0.8 of the measured value, and 0.65 to 1.1 for eight in ten. About a quarter of those were measured as diffusivities, which we multiplied by our own heat capacities. For 19 oxide and nitride films the median was 0.8 too, but that range was 0.5 to 1.6, and it predicted the changes between one laboratory's films no better than assuming none. In–Zn and In–Ga–Zn oxides read 0.45 to 0.75, and no oxide of Hf or Zr could be checked. Other temperatures are nearly unchecked, and the cold values can be much lower still, as Si₃N₄'s was at 100 K.", "cautions": ["Some of these results are doubtful; see the notes after them."], "at_300_k_w_per_m_k": 0.809, "along_x_y_and_z_at_300_k_w_per_m_k": [0.872, 0.754, 0.8], "by_temperature_w_per_m_k": {"100 K": 0.442, "150 K": 0.589, "200 K": 0.691, "250 K": 0.761, "300 K": 0.809, "400 K": 0.865, "500 K": 0.895, "600 K": 0.913}, "notes_on_the_results": {"cautions": ["In this cell, the Bragg reflections are near or over our limit for a glass, so there may be some crystalline order."]}}, "dielectric_response": {"method": "Perturbation theory in r²SCAN+rVV10 by our DFT code, on a shifted 2×2×2 mesh, with the ions' part from the harmonic modes at Γ. One soft mode can dominate that part in a cell.", "known_error": "These weren't themselves checked against measurements. In 356 oxide cells both constants were a median 2% above those of a method in VASP, whose static constant erred by about 25% against measured oxides. That one was 1.6 to 1.8 times too high for five of nine films with much La or Zr, and only 0.4 to 0.6 of the four highest measured constants, those of Nb₂O₅, SrTa₂O₆, LaLuO₃ and a bismuth borate.", "electronic_dielectric_constant": 4.41, "static_dielectric_constant": 18.9, "mean_born_charges_e": {"Ga": 3.05, "In": 3.25, "O": -2.14}}, "notes_on_the_results": {"remarks": ["1 of the 6 melts showed Bragg peaks at first, and ended amorphous only when cooled again, faster."]}, "run_times": ["r²SCAN+rVV10 relaxation, perturbation theory with a field and Allen–Feldman sums in our DFT code (100 atoms): 895 s on 16 vCPUs (AMD EPYC)."]}